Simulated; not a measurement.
{"formula": "Hf4AlC2S", "space_group": "P-6m2", "property": "Bader charges", "method": {"name": "r²SCAN, with Bader's analysis of the density", "program": "our DFT code", "known_error": "In our tests on over 100 crystals, our DFT code's and VASP's mean charges of an element differed by 0.01 e in the median, and by about 0.3 e at most, in perchlorates, where our DFT code's match a calculation with all the electrons."}, "notes": ["Sites are numbered by element in the order of the structure's list, and are given only where an element's atoms differ by 0.05 e or more.", "A Bader charge is not an oxidation state: in a salt it's usually smaller, and in an alloy it also counts how the atoms share the space.", "Our own script averages the atoms' charges, and gives any maximum of the density on a bond between two like atoms of a non-metal or metalloid to those atoms.", "Electrons between the atoms, as in an electride, count as an atom's unless the density has a maximum there.", "The values leave out spin–orbit coupling."], "structure": {"cell": {"a": 3.323, "c": 13.15}, "sites": [["Hf", "2g", 0, 0, 0.3616], ["Hf", "2h", "1/3", "2/3", 0.1753], ["Al", "1a", 0, 0, 0], ["C", "2i", "2/3", "1/3", 0.2697], ["S", "1d", "1/3", "2/3", 0.5]], "relaxed_in": "r²SCAN", "starting_structure": "a calculated one from the Open Quantum Materials Database"}, "values": {"mean_charges_e": {"Hf": 1.71, "Al": -0.89, "C": -2.27, "S": -1.41}, "charges_of_unlike_sites_e": {"Hf1": 1.86, "Hf2": 1.55}, "mean_basin_volumes_Å3": {"Hf": 13.3, "Al": 24.5, "C": 14.1, "S": 20.0}}, "ground_state": {"method": "r²SCAN", "program": "our DFT code", "energy_above_hull_meV_per_atom": 11, "magnetic_order": "none"}, "run_times": {"this_property": ["Our DFT code, r²SCAN single point with Bader charges (8 atoms, 900 k-points): 39 s on 4 vCPUs (AMD EPYC)."]}}